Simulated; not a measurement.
{"formula": "HfMnSb2", "space_group": "P-3m1", "property": "electric field gradients and quadrupole couplings", "method": {"name": "r²SCAN", "program": "dft", "known_error": "In our tests on 74 crystals, none a known magnet or with a U, 83 quadrupole couplings lay typically 10% from the measured ones, but small ones can be far off, and in four salts with nearly degenerate d orbitals Fe's Mössbauer splittings were mostly 1.6 to 3 times too large."}, "notes": ["The gradients are for atoms at rest. Vzz is the tensor's principal value of largest size. A coupling is the size of eQVzz/h, for the isotope's tabulated quadrupole moment Q (Stone, IAEA, INDC(NDS)-0833, 2021).", "Spin–orbit coupling is left out, which can move the gradients at and beside Hf and Sb. In our tests it moved some heavy elements' by next to nothing, and Bi's in Bi₂Se₃ by over half.", "The gradients are those of the magnetic state, whose order, uneven filling of the orbitals or slight distortion can give a site a gradient or an asymmetry that the structure's symmetry forbids. Where it makes a site's atoms differ, the largest is given. An NQR line leaves out the hyperfine field of that order, which would split it.", "The remaining notes are on the crystal's structure and ground state.", "r²SCAN can give a metal moments that are too large, or that the real one lacks, and can choose the wrong order."], "caution": "Some of these results are doubtful; see the notes after them.", "values": {"sites": {"Hf": {"Vzz_1e21_V_per_m2": -14.1, "asymmetry": 0.0, "isotope": "177Hf", "quadrupole_coupling_size_MHz": 1151, "highest_NQR_line_MHz": 247}, "Mn": {"Vzz_1e21_V_per_m2": -3.03, "asymmetry": 0.0, "isotope": "55Mn", "quadrupole_coupling_size_MHz": 24.1, "highest_NQR_line_MHz": 7.24}, "Sb": {"Vzz_1e21_V_per_m2": 2.71, "asymmetry": 0.0, "Vzz_axis": "along c", "isotope": "121Sb", "quadrupole_coupling_size_MHz": 35.6, "highest_NQR_line_MHz": 10.7}}}, "structure": {"cell": {"a": 4.076, "c": 6.514}, "sites": [["Hf", "1a", 0, 0, 0], ["Mn", "1b", 0, 0, 0.5], ["Sb", "2d", "1/3", "2/3", 0.2636]], "relaxed_in": "r²SCAN", "starting_structure": "a calculated one from the Materials Cloud three-dimensional crystals database, as copied in the data set Massive Atomic Diversity"}, "ground_state": {"method": "r²SCAN", "program": "dft", "energy_above_hull_meV_per_atom": 0, "magnetic_order": "ferromagnetic"}, "notes_on_the_results": {"notes": ["By Löwdin's projections, Sb's p orbital along the axis of Vzz holds 1.30 electrons, and the two across it 1.29 each on average. These counts move charge from anions to cations, so they compare only between sites with like neighbours, and to about 0.03 electron. So small an imbalance says little about the gradient.", "At Hf and Mn, a coarser mesh of k-points may change the gradient by up to a quarter, or by 0.04 × 10²¹ V/m² where it is small."]}, "run_times": {"this_property": ["r²SCAN single point with electric field gradients, 2 runs (4 atoms, spin-polarised): 28 s (5,200 k-points) and 58 s (12,393 k-points) on 16 vCPUs (AMD EPYC).", "r²SCAN single point (4 atoms, 3,072 k-points, spin-polarised): 23 s on 16 vCPUs (AMD EPYC).", "Together these used 29 vCPU-minutes."]}}